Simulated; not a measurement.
{"formula": "CuI", "space_group": "F-43m", "property": "sound speeds, the Debye temperature, and rough estimates of the thermal conductivity", "method": {"name": "Christoffel's equation for sound, starting from the crystal as relaxed in rev-vdW-DF2", "program": "VASP 6.6.1", "run_in": "rev-vdW-DF2", "by_quantity": ["Debye temperature, longitudinal speed of sound, transverse speed of sound: rev-vdW-DF2, from the elastic constants"], "in_general": "The elastic constants, from strained cells in the ground state's own method, give the speeds and the Debye temperature. Cahill's model gives the conductivity of a glass, and Slack's formula a rough one for the crystal, with no scattering calculated and the anharmonicity guessed from Poisson's ratio. In our test on 51 measured crystals, with r²SCAN's elastic constants, Slack's was typically off by a factor of 2.6, either way. The ground state's own program gives the stresses. Our own scripts fit the elastic constants to them, and apply the published formulas."}, "structure": {"cell": {"a": 6.034}, "sites": [["Cu", "4a", 0, 0, 0], ["I", "4c", 0.25, 0.25, 0.25]], "relaxed_in": "rev-vdW-DF2", "starting_structure": "a measured one from the Crystallography Open Database"}, "values": {"longitudinal_sound_speed_of_a_polycrystal_in_km/s": 3.27, "shear_sound_speed_of_a_polycrystal_in_km/s": 1.56, "Debye_mean_of_the_sound_speeds_in_km/s": 1.74, "highest_sound_speed_in_any_direction_in_km/s": 3.49, "lowest_sound_speed_in_any_direction_in_km/s": 1.18, "acoustic_impedance_of_a_polycrystal_in_MRayl": 18.8, "Debye_temperature_from_the_elastic_constants_in_K": 171, "least_lattice_thermal_conductivity_at_300_K_by_Cahill's_model_in_W/(m_K)": 0.38, "lattice_thermal_conductivity_at_300_K_by_Slack's_formula_in_W/(m_K)": 2.0}, "notes_on_the_results": {"notes": ["Sound, from the elastic constants by VASP's rev-vdW-DF2: in a polycrystal 3.27 km/s lengthwise and 1.56 in shear, from a bulk modulus of 42.7 GPa, a shear modulus of 14.1 GPa and a density of 5.76 g/cm³. Its acoustic impedance is 18.8 MRayl.", "The three waves' speeds in km/s are 3.04, 1.89 and 1.89 along a. Over all directions they range from 1.18 to 3.49.", "Debye temperature: 171 K, from a mean speed of 1.74 km/s, which is over the single crystal's directions and weights the slowest waves most.", "Cahill's model gives 0.38 W/(m K) at 300 K for the conductivity that its lattice would have as a glass, which is roughly the least that it could have.", "Slack's formula gives 2 W/(m K) at 300 K, for 2 atoms in the primitive cell and a Grüneisen parameter of 2.14, which is only guessed from Poisson's ratio, 0.35. No scattering of phonons was calculated."]}, "run_times": {"this_calculation": ["The learned potential PET-OMat, finite-difference Hessian to precondition DFT's relaxation, 2 runs (2 atoms): 8 to 9 s each on 4 vCPUs (AMD EPYC).", "VASP, rev-vdW-DF2 relaxation in a fixed cell for the elastic constants, 2 runs (2 atoms, 7×7×7 k-mesh, 2 steps): 30 to 31 s each on 16 vCPUs (AMD EPYC).", "Together these used 17 vCPU-minutes."]}}